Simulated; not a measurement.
{"formula": "Na2MnFeF7", "space_group": "Imma", "property": "band gap", "method": {"name": "HSE06, without phonons or spin–orbit coupling", "program": "dft", "known_error": "In our tests on 44 magnetic insulators of 3d metals, HSE06 missed the measured gap, mostly an edge of absorption, by 0.7 eV on average, and was usually too wide."}, "notes": ["Coordinates of k are in the reciprocal axes of the conventional cell.", "The remaining notes are on the crystal's structure and ground state.", "r²SCAN+U can choose the wrong magnetic order, or give one to a crystal that really has none."], "caution": "The crystal's structure or ground state is in some doubt; see the notes after the results.", "values": {"band_gap_eV": 2.06, "gap_type": "direct", "valence_top_at": "zone-boundary point k = (0, 1, 0)", "conduction_bottom_at": "zone-boundary point k = (0, 1, 0)", "least_direct_gap_eV": 2.06, "sizes_of_the_largest_moments_within_atomic_spheres_μB": {"Mn": 4.18, "Fe": 4.1}}, "structure": {"cell": {"a": 7.35, "b": 10.548, "c": 7.552}, "sites": [["Na", "4a", 0, 0, 0], ["Na", "4c", 0.25, 0.25, 0.25], ["Mn", "4d", 0.25, 0.25, 0.75], ["Fe", "4b", 0, 0, 0.5], ["F", "4e", 0, 0.25, 0.8713], ["F", "8h", 0, 0.0866, 0.268], ["F", "16j", 0.1952, 0.115, 0.5584]], "relaxed_in": "r²SCAN+U (U = 1.7 eV on Mn and 2.5 eV on Fe)", "starting_structure": "a calculated one from the Materials Project"}, "ground_state": {"method": "r²SCAN+U", "program": "dft", "energy_above_hull_meV_per_atom": 24, "band_gap_eV": 1.06, "magnetic_order": "ferrimagnetic"}, "notes_on_the_results": {"notes": ["Both edges belong to the spin of the positive moments.", "The remaining notes are on the crystal's structure and ground state.", "Another structure of this formula, one from the Materials Project in space group P3_1, lies 11 meV per atom below the crystal."]}, "run_times": {"this_property": ["HSE06 single point with band energies (22 atoms, 3×3×3 k-mesh, bands at 6 k-points, spin-polarised): 75 s on 16 vCPUs (Intel Xeon)."]}}